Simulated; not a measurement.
{"formula": "Cr2P2O7", "space_group": "C2/c", "property": "magnetic ground state among collinear orders", "method": {"name": "r²SCAN+U (U = 1 eV on Cr)", "program": "dft", "known_error": "On oxides and halides with a U in our tests, it told rightly whether a magnet has a net moment or is an antiferromagnet in 158 of 184, missed measured ordered moments by 0.3 μB on average, and gave an order to 10 of 11 that really have none. Its competing phases and elements may have used any of our builds. Put on one zero, their energies agreed within 0.13 meV per atom in nine of ten, but about one magnetic run in fifty ended in another state."}, "notes": ["The moments are spins alone, and a site's is that within a sphere whose radius is about 0.4 of its atom's shortest bond.", "A label such as Cr1 counts that element's sites, in the structure's order.", "In our tests on oxides, the gap in r²SCAN with a U missed measured ones by 0.5 eV on average, and was about as often too wide as too narrow."], "caution": "Some of these results are doubtful; see the notes after them.", "structure": {"cell": {"a": 20.248, "b": 8.368, "c": 9.34, "beta": 96.26}, "sites": [["Cr", "8f", 0.0105, 0.1873, 0.0232], ["Cr", "8f", 0.1638, 0.3149, 0.1597], ["Cr", "8f", 0.179, 0.3124, 0.6902], ["P", "8f", 0.0625, 0.4813, 0.8526], ["P", "8f", 0.1064, 0.0133, 0.3238], ["P", "8f", 0.2327, 0.0172, 0.5314], ["O", "4e", 0, 0.5869, 0.25], ["O", "8f", 0.0445, 0.0017, 0.406], ["O", "8f", 0.0474, 0.3573, 0.4097], ["O", "8f", 0.0755, 0.3522, 0.9664], ["O", "8f", 0.0987, 0.1468, 0.2135], ["O", "8f", 0.1236, 0.1447, 0.764], ["O", "8f", 0.1204, 0.4913, 0.7582], ["O", "8f", 0.1638, 0.0697, 0.445], ["O", "8f", 0.2163, 0.4964, 0.5789], ["O", "8f", 0.2267, 0.1408, 0.1068], ["O", "8f", 0.248, 0.1563, 0.6337]], "relaxed_in": "r²SCAN+U (U = 1 eV on Cr)", "starting_structure": "a measured one from the Crystallography Open Database"}, "values": {"magnetic_order": "antiferromagnetic", "kind_of_order_is_decided_in_this_method": true, "net_moment_μB_per_formula_unit": 0.0, "site_moments_μB": {"Cr1": [3.07, -3.07], "Cr2": [3.15, -3.15], "Cr3": [3.05, -3.05]}, "list_of_orders": [{"order": "the ground state's order (spins opposed in all of the Cr2–Cr3 pairs at 3.17 Å, all of the Cr1–Cr2 pairs at 3.41 Å, none of the Cr2–Cr3 pairs at 3.50 Å and all of the Cr1–Cr1 pairs at 4.30 Å)", "energy_meV_per_magnetic_atom": -6.6}, {"order": "spins opposed in all of the Cr2–Cr3 pairs at 3.17 Å, half of the Cr1–Cr2 pairs at 3.41 Å, none of the Cr2–Cr3 pairs at 3.50 Å and none of the Cr1–Cr1 pairs at 4.30 Å", "energy_meV_per_magnetic_atom": -6.3}, {"order": "spins opposed in all of the Cr2–Cr3 pairs at 3.17 Å, all of the Cr1–Cr2 pairs at 3.41 Å, all of the Cr2–Cr3 pairs at 3.50 Å and none of the Cr1–Cr1 pairs at 4.30 Å", "energy_meV_per_magnetic_atom": -6.3}, {"order": "parallel spins", "energy_meV_per_magnetic_atom": 0}]}, "ground_state": {"method": "r²SCAN+U", "program": "dft", "energy_above_hull_meV_per_atom": 39}, "notes_on_the_results": {"notes": ["By their coarse meshes of k-points, the list's energies can be several meV off.", "Spins are opposed in all of the Cr2–Cr3 pairs at 3.14 Å and in all of the Cr1–Cr1 pairs at 3.19 Å.", "This is the lowest state found from 73 collinear starts. The list's distances and energies, per Cr, are from rougher runs with fewer k-points, on the structure relaxed from parallel spins. With the two compared states relaxed and with the full k-points, this state lies 7.4 meV per Cr below parallel spins. The list leaves out further states, from −6.3 up.", "The electrons with a U may settle in several states, and this is the lowest that a search found in this cell."]}}